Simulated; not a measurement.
{"formula": "KLi2OsBr8", "space_group": "P-1", "property": "relaxed structure and formation energy", "method": {"name": "r²SCAN+rVV10", "program": "dft"}, "notes": ["DFT took every step of the relaxation. No distortion of lower symmetry was looked for, except any that an order of spins or orbitals brings, so the crystal may be unstable against one.", "The values with spin–orbit coupling rest on a further run, with no atom moved and the spins started along c. All the others leave it out.", "The hull is built from a list of measured and predicted phases of these elements, in the same method. Most of those were relaxed by a learned potential and then loosely by DFT, which in a few left the potential's cell as it was.", "In our tests the cohesive energies of 22 transition metals missed by 0.4 eV per atom on average, and a compound carries its elements' errors in proportion.", "A label such as Br1 counts that element's sites, in the structure's order.", "The formation energy is relative to bcc K, bcc Li, hcp Os and solid Br₂.", "Our list of phases has no other structure of this formula, so none was compared.", "Its gap is called direct or indirect in the zone of the magnetic cell, which is twice as large as the crystal's primitive cell and folds its bands.", "Without a U, the gap in r²SCAN+rVV10 of a compound with moments on an open d shell can be several times too narrow.", "With spin–orbit coupling a gap in r²SCAN+rVV10 is usually too narrow, so it needn't be nearer the real one than the gap without.", "The magnetic orders were compared without spin–orbit coupling, which is strong on Os, and can change which is lowest.", "r²SCAN+rVV10 can choose the wrong magnetic order, or give one to a crystal that really has none."], "caution": "Some of these results are doubtful; see the notes after them.", "values": {"formation_energy_eV_per_atom": -0.958, "energy_above_hull_meV_per_atom": 73, "cohesive_energy_eV_per_atom": 3.01, "band_gap_eV": 0.55, "gap_is_direct": false, "least_direct_gap_eV": 0.58, "density_g_per_cm3": 4.15, "volume_Å3_per_atom": 29.39, "magnetic_order": "antiferromagnetic", "kind_of_order_is_decided_in_this_method": true, "net_moment_μB_per_formula_unit": 0.0, "formation_energy_with_spin_orbit_eV_per_atom": -0.958, "band_gap_with_spin_orbit_eV": 0.4, "dimensions_of_bonding": 3, "is_polar": false, "nearest_neighbours_Å": {"Li–Br": 2.43, "Os–Br": 2.46, "K–Br": 3.23}, "neighbours": {"K": "8 Br (6 at 3.23 to 3.47 and 2 at 4.03 Å) [2 more Br at 4.34 Å]", "Li": "5 Br (4 at 2.43 to 2.80 and 1 at 3.29 Å) and 1 Li at 3.07 Å [1 more Br at 3.61 Å]", "Os": "6 Br (4 at 2.46 and 2 at 2.50 Å) [OsBr₆ octahedron]", "Br1": "1 Os at 2.50 Å, 1 Li at 2.80 Å and 1 K at 3.47 Å", "Br2": "1 Os at 2.46 Å, 1 Li at 3.29 Å and 1 K at 3.34 Å", "Br3": "1 Os at 2.46 Å and 1 Li at 2.62 Å", "Br4": "2 Li at 2.43 and 2.44 Å (78° apart) and 2 K at 3.23 and 4.03 Å"}, "shortest_distances_of_other_pairs_Å": {"Li–Os": 3.48}, "lowest_mixture_of_other_formulas": [{"formula": "KOsBr6", "space_group": "C2/c", "share_of_atoms": 0.667, "formation_energy_eV_per_atom": -0.679, "structure_is_from": "Alexandria"}, {"formula": "LiBr", "space_group": "Fm-3m", "share_of_atoms": 0.333, "formation_energy_eV_per_atom": -1.736, "structure_is_from": "the Materials Project"}], "energy_above_that_mixture_meV_per_atom": 73, "lower_form_from_a_second_start": {"space_group": "P-1", "cell": {"a": 6.432, "b": 6.776, "c": 8.943, "alpha": 117.16, "beta": 90.95, "gamma": 98.6}, "sites": [["K", "1a", 0, 0, 0], ["Li", "2i", 0.5366, 0.3101, 0.8322], ["Os", "1b", 0, 0, 0.5], ["Br", "2i", 0.0638, 0.705, 0.2151], ["Br", "2i", 0.3045, 0.9304, 0.6305], ["Br", "2i", 0.2209, 0.2916, 0.4588], ["Br", "2i", 0.4895, 0.3061, 0.1037]]}}, "structure": {"cell": {"a": 6.346, "b": 6.859, "c": 9.118, "alpha": 115.53, "beta": 94.73, "gamma": 95.94}, "sites": [["K", "1a", 0, 0, 0], ["Li", "2i", 0.3968, 0.3286, 0.828], ["Os", "1b", 0, 0, 0.5], ["Br", "2i", 0.0493, 0.7075, 0.2272], ["Br", "2i", 0.1797, 0.8109, 0.6375], ["Br", "2i", 0.3426, 0.2136, 0.5125], ["Br", "2i", 0.4696, 0.2855, 0.079]], "relaxed_in": "r²SCAN+rVV10", "before_relaxation": {"source": "a calculated one from the Alexandria database", "space_group": "P-1", "cell": {"a": 6.429, "b": 7.677, "c": 9.546, "alpha": 111.49, "beta": 96.55, "gamma": 101.67}, "sites": [["K", "1a", 0, 0, 0], ["Li", "2i", 0.3736, 0.3689, 0.8352], ["Os", "1b", 0, 0, 0.5], ["Br", "2i", 0.0577, 0.7646, 0.2521], ["Br", "2i", 0.1579, 0.8292, 0.6408], ["Br", "2i", 0.3655, 0.2184, 0.5405], ["Br", "2i", 0.4975, 0.2731, 0.0454]]}}, "notes_on_the_results": {"notes": ["Through its 5 Br, Li shares a face with 1 Os, and an edge with 1 Li. Through its 6 Br, Os shares faces with 2 Li. That count leaves out K.", "The strongest bonds, judged by their lengths, form a three-dimensional network, which would be layers without the K–Br bonds of 4.03 Å or more.", "Started from a learned potential's guess instead, DFT relaxes the crystal into another form, with space group P-1 and 28.44 Å³ per atom, which is 14 meV per atom lower, and which the energy above the hull doesn't count. That form is antiferromagnetic, with moments of up to 1.60 μB within atomic spheres.", "Neighbours in that form: K has 10 Br at 3.36 to 4.04 Å [2 more Br at 4.21 Å]. Li has 4 Br at 2.43 to 2.62 Å [LiBr₄, with angles of 100 to 131°]. Os has 6 Br (2 at 2.43, 2 at 2.47 and 2 at 2.51 Å) [OsBr₆ octahedron]. Br1 and Br2 have 1 Os at 2.47 to 2.51 Å, 1 Li at 2.57 to 2.62 Å and 1 K at 3.40 to 3.75 Å. Br3 has 1 Os at 2.43 Å and 1 K at 3.78 Å. Br4 has 2 Li at 2.43 and 2.46 Å (77° apart) and 2 K at 3.36 and 4.04 Å. The shortest Li–Li distance is 3.04 Å.", "The other values and the later notes are of the crystal, and not of that form."], "on_the_method": {"known_error": "On compounds with a large volume per atom in our tests, it missed measured formation enthalpies by 0.06 eV per atom and volumes by 1.7% on average. Its competing phases and elements may have used any of our builds. Put on one zero, their energies agreed within 0.13 meV per atom in nine of ten, but about one magnetic run in fifty ended in another state."}}, "run_times": {"relaxation_and_ground_state": ["The learned potential PET-MAD, first guess at the structure, which DFT may not use (12 atoms): 16 s on 4 vCPUs (AMD EPYC).", "r²SCAN+rVV10 single point, 37 runs (spin-polarised): from 5 s (12 atoms, 36 k-points, light settings) to 44 s (12 atoms, 144 k-points) on 16 vCPUs (Intel Xeon), summing to 9.0 min.", "r²SCAN+rVV10 single point, 2 runs (12 atoms, 36 k-points, light settings): 11 s each on 4 vCPUs (Intel Xeon).", "r²SCAN+rVV10 relaxation, 7 runs (spin-polarised): from 11 s (12 atoms, 32 k-points, 2 steps) to 58 s (24 atoms, 72 k-points, 6 steps) on 16 vCPUs (Intel Xeon), summing to 3.6 min.", "r²SCAN+rVV10 single point with band energies, 3 runs (24 atoms, spin-polarised): from 22 s (3×3×3 k-mesh, bands at 12 k-points) to 45 s (72 k-points, bands at 125 k-points) on 16 vCPUs (Intel Xeon), summing to 1.7 min.", "r²SCAN+rVV10+SOC single point with band energies, 2 runs (24 atoms, 3×3×3 k-mesh): 43 s (bands at 12 k-points) and 92 s (with a search for the band edges over many further k-points) on 16 vCPUs (Intel Xeon).", "Together these used 4.5 vCPU-hours."]}}